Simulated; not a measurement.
{"formula": "Y3Mn2N6", "space_group": "I4/mmm", "property": "Bader charges", "method": {"name": "r²SCAN, with Bader's analysis of the density", "program": "our DFT code", "known_error": "In our tests on over 100 crystals, our DFT code's and VASP's mean charges of an element differed by 0.01 e in the median, and by about 0.3 e at most, in perchlorates, where our DFT code's match a calculation with all the electrons."}, "notes": ["Sites are numbered by element in the order of the structure's list, and are given only where an element's atoms differ by 0.05 e or more.", "A Bader charge is not an oxidation state: in a salt it's usually smaller, and in an alloy it also counts how the atoms share the space.", "Our own script averages the atoms' charges, and gives any maximum of the density on a bond between two like atoms of a non-metal or metalloid to those atoms.", "Electrons between the atoms, as in an electride, count as an atom's unless the density has a maximum there.", "The remaining notes are on the crystal's structure and ground state.", "r²SCAN can give a metal moments that are too large, or that the real one lacks, and can choose the wrong order."], "structure": {"cell": {"a": 3.737, "c": 18.9}, "sites": [["Y", "2a", 0, 0, 0], ["Y", "4e", 0, 0, 0.1788], ["Mn", "4e", 0, 0, 0.3951], ["N", "4e", 0, 0, 0.3009], ["N", "8g", 0, 0.5, 0.0845]], "relaxed_in": "r²SCAN", "starting_structure": "a calculated one from the Alexandria database"}, "values": {"mean_charges_e": {"Y": 2.06, "Mn": 1.54, "N": -1.54}, "charges_of_unlike_sites_e": {"N1": -1.59, "N2": -1.52}, "mean_basin_volumes_Å3": {"Y": 12.7, "Mn": 7.7, "N": 13.1}}, "ground_state": {"method": "r²SCAN", "program": "our DFT code", "energy_above_hull_meV_per_atom": 104, "magnetic_order": "antiferromagnetic"}, "run_times": {"this_property": ["Our DFT code, r²SCAN single point with Bader charges (11 atoms, 675 k-points, spin-polarised): 35 s on 16 vCPUs (Intel Xeon)."]}}